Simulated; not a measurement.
{"formula": "Co3(PO4)2·8H2O", "space_group": "C2/m", "property": "electric field gradients and quadrupole couplings", "method": {"name": "r²SCAN+U+rVV10 (U = 2.3 eV on Co)", "program": "dft", "known_error": "In our tests on 74 crystals, none a known magnet or with a U, 83 quadrupole couplings lay typically 10% from the measured ones, but small ones can be far off, and in four salts with nearly degenerate d orbitals Fe's Mössbauer splittings were mostly 1.6 to 3 times too large."}, "notes": ["The gradients are for atoms at rest. Vzz is the tensor's principal value of largest size. A coupling is the size of eQVzz/h, for the isotope's tabulated quadrupole moment Q (Stone, IAEA, INDC(NDS)-0833, 2021). A site's number counts its element's sites in the structure's order.", "The gradients are those of the magnetic state, whose order, uneven filling of the orbitals or slight distortion can give a site a gradient or an asymmetry that the structure's symmetry forbids. Where it makes a site's atoms differ, the largest is given. An NQR line leaves out the hyperfine field of that order, which would split it.", "Our tests had no ²H. Where water or a CH₃, NH₃ or NH₄ group turns, a measured coupling is an average, and can be far smaller.", "The remaining notes are on the crystal's structure and ground state.", "In our tests on oxides, the gap in r²SCAN with a U missed measured ones by 0.5 eV on average, and was about as often too wide as too narrow.", "r²SCAN+U+rVV10 can choose the wrong magnetic order, or give one to a crystal that really has none."], "caution": "Some of these results are doubtful; see the notes after them.", "structure": {"cell": {"a": 9.972, "b": 12.962, "c": 4.669, "beta": 104.98}, "sites": [["Co", "2a", 0, 0, 0], ["Co", "4g", 0, 0.3875, 0], ["H", "8j", 0.0343, 0.2145, 0.2795], ["H", "8j", 0.1278, 0.0825, 0.6379], ["H", "8j", 0.1269, 0.2992, 0.4846], ["H", "8j", 0.1905, 0.1299, 0.9549], ["P", "4i", 0.3138, 0, 0.3839], ["O", "4i", 0.156, 0, 0.3765], ["O", "4i", 0.3927, 0, 0.7141], ["O", "8j", 0.1017, 0.1169, 0.8054], ["O", "8j", 0.1009, 0.2702, 0.2833], ["O", "8j", 0.156, 0.4002, 0.7681]], "relaxed_in": "r²SCAN+U+rVV10 (U = 2.3 eV on Co)", "starting_structure": "a calculated one from the Materials Project"}, "values": {"sites": {"Co1": {"Vzz_1e21_V_per_m2": -10.5, "asymmetry": 0.13, "Vzz_axis": "at 90° to its shortest bond (to O)", "isotope": "59Co", "quadrupole_coupling_size_MHz": 106, "highest_NQR_line_MHz": 22.7}, "Co2": {"Vzz_1e21_V_per_m2": 10.6, "asymmetry": 0.67, "Vzz_axis": "at 62° to its shortest bond (to O)", "isotope": "59Co", "quadrupole_coupling_size_MHz": 107, "highest_NQR_line_MHz": 21.9}, "H1": {"Vzz_1e21_V_per_m2": 3.51, "asymmetry": 0.12, "isotope": "2H", "quadrupole_coupling_size_MHz": 0.242, "highest_NQR_line_MHz": 0.189}, "H2": {"Vzz_1e21_V_per_m2": 2.97, "asymmetry": 0.11, "isotope": "2H", "quadrupole_coupling_size_MHz": 0.205, "highest_NQR_line_MHz": 0.16}, "H3": {"Vzz_1e21_V_per_m2": 3.34, "asymmetry": 0.13, "isotope": "2H", "quadrupole_coupling_size_MHz": 0.231, "highest_NQR_line_MHz": 0.181}, "H4": {"Vzz_1e21_V_per_m2": 3.09, "asymmetry": 0.1, "isotope": "2H", "quadrupole_coupling_size_MHz": 0.214, "highest_NQR_line_MHz": 0.166}, "P": {"Vzz_1e21_V_per_m2": 1.25, "asymmetry": 0.66}, "O1": {"Vzz_1e21_V_per_m2": 8.04, "asymmetry": 0.27, "isotope": "17O", "quadrupole_coupling_size_MHz": 4.97, "highest_NQR_line_MHz": 1.47}, "O2": {"Vzz_1e21_V_per_m2": 9.67, "asymmetry": 0.36, "isotope": "17O", "quadrupole_coupling_size_MHz": 5.99, "highest_NQR_line_MHz": 1.75}, "O3": {"Vzz_1e21_V_per_m2": -10.9, "asymmetry": 0.86, "isotope": "17O", "quadrupole_coupling_size_MHz": 6.74, "highest_NQR_line_MHz": 1.82}, "O4": {"Vzz_1e21_V_per_m2": -12.6, "asymmetry": 0.85, "isotope": "17O", "quadrupole_coupling_size_MHz": 7.81, "highest_NQR_line_MHz": 2.12}, "O5": {"Vzz_1e21_V_per_m2": 8.76, "asymmetry": 0.13, "isotope": "17O", "quadrupole_coupling_size_MHz": 5.42, "highest_NQR_line_MHz": 1.62}}}, "ground_state": {"method": "r²SCAN+U+rVV10", "program": "dft", "energy_above_hull_meV_per_atom": 0, "magnetic_order": "ferrimagnetic", "kind_of_order_is_decided_in_this_method": false}, "notes_on_the_results": {"notes": ["By Löwdin's projections, Co1's d orbitals hold 7.23 electrons, and dxy + dx²−y² − (dxz + dyz)/2 − dz² is −0.48, with z along the axis of Vzz; Co2's d orbitals hold 7.22 electrons, and dxy + dx²−y² − (dxz + dyz)/2 − dz² is +0.38, with z along the axis of Vzz. These counts move charge from anions to cations, so they compare only between sites with like neighbours, and to about 0.03 electron. A positive imbalance makes Vzz more positive, but uneven p orbitals, which aren't counted, often outweigh it.", "Where the asymmetry is near 1, Vzz's sign and axis say little.", "The remaining notes are on the crystal's structure and ground state.", "The magnetic order is undecided, since the lowest states are too close to rank with confidence.", "The gap depends on the order: in r²SCAN+U+rVV10 and on the same k-points, another state, with opposed spins and no net moment, has a gap that is 0.11 eV wider.", "The electrons with a U may settle in several states, and this is the lowest that a search found in this cell."]}, "run_times": {"this_property": ["r²SCAN+U+rVV10 single point with electric field gradients (37 atoms, 160 k-points, spin-polarised): 46 s on 16 vCPUs (AMD EPYC).", "r²SCAN+U+rVV10 single point (37 atoms, 160 k-points, spin-polarised): 52 s on 16 vCPUs (AMD EPYC).", "Together these used 26 vCPU-minutes."]}}